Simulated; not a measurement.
{"formula": "TlUSe2Cl", "space_group": "P2_1/m", "property": "altermagnetism and spin splitting", "method": {"name": "r²SCAN+rVV10", "program": "dft", "known_error": "Its classing of a given order agreed with a second analysis for all 137 antiferromagnets in our tests, so it is as sure as the calculated order and structure."}, "notes": ["These values belong to the calculated collinear order, which may well not be the real one, and another order would have others.", "The values leave out spin–orbit coupling.", "The remaining notes are on the crystal's structure and ground state.", "A partly filled 5f shell has several states in r²SCAN, and a calculation can end in one that is up to 0.1 eV per atom above the lowest, with another gap and another ranking of the magnetic orders.", "The moments on uranium are the spins alone, without the orbital moment, which opposes the spin and is usually as large or larger. The real moments on uranium, and their order, may be quite different, or they may vanish.", "r²SCAN puts the filled 5f levels of uranium too high and the empty ones too low, so the real gap may be much wider than r²SCAN's. The ground state leaves out spin–orbit coupling, which may narrow or close its gap.", "r²SCAN+rVV10 can choose the wrong magnetic order, or give one to a crystal that really has none."], "caution": "The crystal's structure or ground state is in some doubt; see the notes after the results.", "values": {"is_altermagnet": false, "largest_spin_moment_within_a_sphere_μB": 1.87}, "structure": {"cell": {"a": 8.725, "b": 4.202, "c": 8.899, "beta": 105.82}, "sites": [["Tl", "2e", 0.1887, 0.25, 0.2501], ["U", "2e", 0.686, 0.25, 0.1631], ["Se", "2e", 0.116, 0.25, 0.8737], ["Se", "2e", 0.5403, 0.25, 0.8307], ["Cl", "2e", 0.7986, 0.25, 0.4626]], "relaxed_in": "r²SCAN+rVV10", "starting_structure": "a calculated one from the Alexandria database"}, "ground_state": {"method": "r²SCAN+rVV10", "program": "dft", "energy_above_hull_meV_per_atom": 29, "magnetic_order": "antiferromagnetic"}, "notes_on_the_results": {"notes": ["In the calculated order, spins are parallel out to 4.20 Å, and opposed in all of the U–U pairs at 4.27 Å. The real crystal's pattern can be another.", "It isn't an altermagnet, since a translation takes one spin's atoms to the other's, which makes the two spins' bands the same at every k-point. None of the orders that were searched is one.", "The remaining notes are on the crystal's structure and ground state.", "The crystal's relaxation moved far from the starting structure.", "Against the structure on which the magnetic orders were first compared, the lowest one's relaxation strains the crystal by up to 1.9%."]}}